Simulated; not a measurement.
{"formula": "Np2H2TeS", "space_group": "P-3m1", "property": "Bader charges", "method": {"name": "r²SCAN, with Bader's analysis of the density", "program": "our DFT code", "known_error": "In our tests on over 100 crystals, our DFT code's and VASP's mean charges of an element differed by 0.01 e in the median, and by about 0.3 e at most, in perchlorates, where our DFT code's match a calculation with all the electrons."}, "notes": ["A Bader charge is not an oxidation state: in a salt it's usually smaller, and in an alloy it also counts how the atoms share the space.", "Our own script averages the atoms' charges, and gives any maximum of the density on a bond between two like atoms of a non-metal or metalloid to those atoms.", "The values leave out spin–orbit coupling.", "The remaining notes are on the crystal's structure and ground state.", "A partly filled 5f shell has several states in r²SCAN, and a calculation can end in one that is up to 0.1 eV per atom above the lowest, with another gap and another ranking of the magnetic orders.", "The ground state's moments on neptunium are the spins alone, without the orbital moments that spin–orbit coupling brings. The real moments on neptunium, and their order, may be quite different, or they may vanish.", "r²SCAN puts the filled 5f levels of neptunium too high and the empty ones too low, so the real gap may be much wider than r²SCAN's.", "The ground state's two gaps alone don't show whether spin–orbit coupling has inverted the bands.", "With spin–orbit coupling a gap in r²SCAN is usually too narrow, unless the bands are inverted, so it needn't be nearer the real one than the gap without.", "r²SCAN can choose the wrong magnetic order, or give one to a crystal that really has none."], "caution": "The crystal's structure or ground state is in some doubt; see the notes after the results.", "values": {"mean_charges_e": {"Np": 1.75, "H": -0.6, "Te": -1.03, "S": -1.28}, "mean_basin_volumes_Å3": {"Np": 20.4, "H": 7.4, "Te": 32.9, "S": 24.5}}, "structure": {"cell": {"a": 4.007, "c": 8.12}, "sites": [["Np", "2d", "1/3", "2/3", 0.2731], ["H", "2d", "1/3", "2/3", 0.7351], ["Te", "1a", 0, 0, 0], ["S", "1b", 0, 0, 0.5]], "relaxed_in": "r²SCAN", "starting_structure": "a calculated one from the Alexandria database"}, "ground_state": {"method": "r²SCAN", "program": "our DFT code", "energy_above_hull_meV_per_atom": 14, "magnetic_order": "antiferromagnetic", "kind_of_order_is_decided_in_this_method": false}, "notes_on_the_results": {"notes": ["The remaining notes are on the crystal's structure and ground state.", "Its orders lie further apart than couplings of spins could put them, mostly by their fillings of the 5f orbitals, so the order is in doubt."]}, "run_times": {"this_property": ["Our DFT code, r²SCAN single point with Bader charges (12 atoms, 225 k-points, spin-polarised): 93 s on 4 vCPUs (Intel Xeon)."]}}